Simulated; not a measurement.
{"formula": "NiPd2Te4", "space_group": "C2/m", "property": "band gap", "method": {"name": "HSE06, without phonons or spin–orbit coupling, but for the values that name the coupling", "program": "dft", "known_error": "In our tests HSE06 closed several narrow gaps, of up to 0.3 eV, and an optical one of 0.75 eV. A zero can also be false where the real crystal has a lower symmetry."}, "notes": ["The calculation keeps the crystal's symmetry, so it could miss a gap that needs orbitals or charges to order, or atoms to pair."], "values": {"band_gap_eV": 0.0, "band_gap_with_spin_orbit_eV": 0.0}, "structure": {"cell": {"a": 12.935, "b": 4.111, "c": 6.981, "beta": 122.87}, "sites": [["Ni", "2a", 0, 0, 0], ["Pd", "4i", 0.2583, 0, 0.244], ["Te", "4i", 0.1109, 0, 0.7743], ["Te", "4i", 0.3749, 0, 0.718]], "relaxed_in": "r²SCAN", "starting_structure": "a calculated one from the Alexandria database"}, "ground_state": {"method": "r²SCAN", "program": "dft", "energy_above_hull_meV_per_atom": 34, "band_gap_eV": 0.0, "band_gap_with_spin_orbit_eV": 0.0, "magnetic_order": "none"}, "notes_on_the_results": {"notes": ["When HSE06 is made self-consistent with spin–orbit coupling, there is still no gap."]}, "run_times": {"this_property": ["HSE06 single point with band energies (7 atoms, 108 k-points, bands at 13 k-points): 27 s on 16 vCPUs (AMD EPYC).", "HSE06 single point (7 atoms, 108 k-points): 21 s on 16 vCPUs (AMD EPYC).", "r²SCAN+SOC single point with band energies (7 atoms, 189 k-points, with a search for the band edges over many further k-points): 25 s on 16 vCPUs (Intel Xeon).", "HSE06+SOC single point with band energies (7 atoms, 108 k-points, bands at 3 k-points): 2.2 min on 32 vCPUs (AMD EPYC).", "Together these used 91 vCPU-minutes."]}}